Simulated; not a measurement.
{"material": "amorphous Mg₀.₆Lu₀.₄O₁.₀₃N₀.₁₁ on Ge", "family": "amorphous insulators on silicon, germanium and other cubic channels", "design": {"channel": "Ge", "host": "Mg", "guest": "Lu", "share": 0.4, "nitrogen": 0.1}, "what": "one cell of amorphous Mg₀.₆Lu₀.₄O₁.₀₃N₀.₁₁", "formula": "Lu22Mg33N6O57", "method": "Quenched from the melt with the learned potential PET-MAD, which also gave the vibrations, and relaxed with its cell in r²SCAN (our DFT code). The gap with vibrations is from one snapshot, so its difference from the gap at rest is noisy. A gap is at Γ. It passes over one filled level for every 20 anions, and up to as many empty ones that are spread over fewer than ten atoms. The optical permittivity is from r²SCAN in VASP.", "check_against_measurements": {"summary": "This method failed its check, against internal photoemission from one group on 12 channels and photoemission from seven groups on silicon. Between channels, a change in the insulator's conduction edge over the channel's valence edge was 0.68 eV off (root mean square), where 0.5 was allowed and predicting no change gives 0.70. A change of insulator was 0.69 eV off for electrons, against 0.64, and 0.87 for holes, against 0.92. Without silica, both were about twice as far off as predicting no change. Against internal photoemission, the conduction edges of insulators other than silica lay 0.5 eV too low on silicon, on average, and 0.5 eV too high on germanium. Barriers for holes were 0.7 eV too high on average, and Al₂O₃'s and HfO₂'s on silicon 0.9 to 2.3 eV too high. Nine of the alloy channels weren't compared, SiGe among them. The channel's gap, which the barrier for electrons subtracts, is unchecked, as are the density, the permittivity and the bonds.", "properties": {}}, "caveats": ["By our own rule, a cell is partly crystallised if its cations' strongest Bragg peak is over half a perfect crystal's. Glassy ones have 0.15 to 0.4 of it, and some lie between.", "The hybrid's gaps of these glasses can miss those of real films by about 2 eV either way. Silica's is 9.9 eV against a measured 8.9 (Afanas'ev and Stesmans, 2000)."], "quench_ps": 14.7, "partly_crystallised": false, "density_g_cm3": 6.447, "optical_permittivity_zz": 3.625, "gap_ev": {"r2scan": 2.965, "hse06": 3.793, "dielectric_dependent_pbe0": 4.732, "dielectric_dependent_pbe0_with_vibrations": 4.613}, "cations": {"Lu": {"anions_around": 6.227, "median_bond_angstrom": 2.253}, "Mg": {"anions_around": 4.667, "median_bond_angstrom": 2.046}}, "largest_force_left_ev_angstrom": 0.05, "structure_from_learned_potential": {"lattice_angstrom": [[11.341, 0.0, 0.0], [0.0, 11.341, 0.0], [0.0, 0.0, 11.341]], "sites_fractional": [["Mg", 0.2136, 0.0549, 0.9714], ["Lu", 0.557, 0.24, 0.7114], ["Mg", 0.384, 0.08, 0.753], ["Lu", 0.7029, 0.7355, 0.769], ["Mg", 0.9656, 0.5357, 0.0551], ["O", 0.1723, 0.9485, 0.1005], ["O", 0.3091, 0.4853, 0.9912], ["O", 0.4212, 0.8684, 0.591], ["Mg", 0.4484, 0.6522, 0.9235], ["Mg", 0.0885, 0.014, 0.7391], ["O", 0.8476, 0.138, 0.0878], ["Mg", 0.5604, 0.455, 0.4247], ["O", 0.7048, 0.891, 0.6483], ["N", 0.6255, 0.3103, 0.3269], ["Mg", 0.7013, 0.4789, 0.661], ["Lu", 0.0484, 0.3056, 0.2752], ["O", 0.7049, 0.1416, 0.6255], ["Lu", 0.0457, 0.1036, 0.4702], ["O", 0.5062, 0.7728, 0.8073], ["Mg", 0.9243, 0.528, 0.8148], ["O", 0.1822, 0.1976, 0.3654], ["O", 0.1275, 0.3612, 0.9052], ["O", 0.6354, 0.331, 0.8534], ["Mg", 0.3528, 0.8616, 0.0743], ["O", 0.9792, 0.9445, 0.2778], ["O", 0.0291, 0.542, 0.6788], ["Mg", 0.308, 0.9842, 0.5413], ["O", 0.3165, 0.1433, 0.0829], ["Mg", 0.1881, 0.2642, 0.7728], ["N", 0.9043, 0.1883, 0.3627], ["O", 0.4325, 0.5327, 0.7962], ["Mg", 0.8845, 0.8653, 0.6077], ["Mg", 0.724, 0.4611, 0.9513], ["O", 0.1824, 0.968, 0.4265], ["O", 0.9188, 0.4181, 0.2009], ["O", 0.0973, 0.4478, 0.4365], ["O", 0.9289, 0.654, 0.3377], ["O", 0.1893, 0.6866, 0.3844], ["Lu", 0.2425, 0.3173, 0.0558], ["Mg", 0.0038, 0.0353, 0.1339], ["O", 0.0821, 0.2032, 0.1176], ["Mg", 0.7073, 0.2095, 0.9706], ["Mg", 0.3493, 0.4356, 0.2659], ["Lu", 0.7077, 0.7205, 0.436], ["Mg", 0.2594, 0.5996, 0.1091], ["Mg", 0.5469, 0.913, 0.9118], ["Lu", 0.3004, 0.8355, 0.7938], ["Lu", 0.4688, 0.4016, 0.9284], ["Mg", 0.4746, 0.2194, 0.4189], ["O", 0.5947, 0.0946, 0.0662], ["O", 0.6479, 0.6456, 0.6002], ["Mg", 0.5868, 0.4439, 0.1797], ["O", 0.8455, 0.8514, 0.443], ["Lu", 0.2229, 0.3231, 0.5053], ["O", 0.186, 0.4333, 0.2032], ["O", 0.3672, 0.8854, 0.2486], ["Mg", 0.8204, 0.9906, 0.3402], ["Lu", 0.2644, 0.0516, 0.2512], ["O", 0.2497, 0.4318, 0.6577], ["O", 0.8286, 0.1478, 0.8494], ["O", 0.2486, 0.999, 0.6976], ["O", 0.4402, 0.1238, 0.5692], ["Lu", 0.9027, 0.7801, 0.1917], ["Lu", 0.1096, 0.7841, 0.006], ["O", 0.528, 0.8377, 0.0728], ["Lu", 0.6347, 0.6935, 0.1364], ["Lu", 0.9748, 0.2434, 0.961], ["N", 0.075, 0.242, 0.612], ["O", 0.042, 0.6229, 0.9067], ["O", 0.0761, 0.6573, 0.1454], ["O", 0.8145, 0.6341, 0.104], ["Mg", 0.7158, 0.0239, 0.7668], ["O", 0.4422, 0.1096, 0.2922], ["Mg", 0.9042, 0.8824, 0.8792], ["O", 0.5743, 0.5574, 0.0185], ["Mg", 0.8192, 0.5394, 0.2642], ["Lu", 0.5802, 0.9756, 0.5407], ["N", 0.6475, 0.5834, 0.3037], ["Mg", 0.4145, 0.4762, 0.6354], ["Mg", 0.9894, 0.4126, 0.573], ["O", 0.7535, 0.5566, 0.8053], ["O", 0.553, 0.0641, 0.8061], ["Lu", 0.1796, 0.6068, 0.56], ["O", 0.5644, 0.3922, 0.5933], ["Lu", 0.2105, 0.5297, 0.8365], ["Lu", 0.5502, 0.9542, 0.247], ["O", 0.8931, 0.4143, 0.9442], ["Lu", 0.0555, 0.8185, 0.4069], ["N", 0.38, 0.2456, 0.8355], ["Lu", 0.3784, 0.7272, 0.3659], ["O", 0.9334, 0.8962, 0.0433], ["O", 0.0987, 0.1301, 0.865], ["O", 0.6649, 0.0558, 0.3877], ["O", 0.0517, 0.7743, 0.5792], ["Mg", 0.7594, 0.9831, 0.0588], ["O", 0.0884, 0.8717, 0.8376], ["O", 0.3673, 0.9744, 0.918], ["Mg", 0.5378, 0.2186, 0.1855], ["O", 0.3879, 0.6134, 0.5277], ["O", 0.8832, 0.7719, 0.7545], ["O", 0.2258, 0.6836, 0.7219], ["O", 0.8246, 0.3631, 0.5965], ["Mg", 0.7986, 0.2733, 0.2006], ["O", 0.7274, 0.905, 0.9005], ["O", 0.3834, 0.6017, 0.2325], ["Lu", 0.7416, 0.2309, 0.4531], ["O", 0.3891, 0.3731, 0.4212], ["O", 0.6857, 0.3398, 0.0848], ["Lu", 0.8879, 0.1986, 0.6814], ["O", 0.9517, 0.0245, 0.6306], ["Mg", 0.0855, 0.569, 0.2991], ["O", 0.5606, 0.8302, 0.3977], ["Mg", 0.4813, 0.7139, 0.6345], ["O", 0.7345, 0.8753, 0.2031], ["Mg", 0.0465, 0.7201, 0.7426], ["Mg", 0.4475, 0.1253, 0.9678], ["O", 0.4375, 0.353, 0.1336], ["N", 0.2881, 0.7294, 0.9729]]}, "structure_after_r2scan": {"lattice_angstrom": [[11.322, 0.043, 0.115], [0.043, 11.295, 0.074], [0.115, 0.074, 11.375]], "sites_fractional": [["Mg", 0.2159, 0.0573, 0.974], ["Lu", 0.5595, 0.2384, 0.7099], ["Mg", 0.3855, 0.0805, 0.7533], ["Lu", 0.6997, 0.7352, 0.768], ["Mg", 0.9643, 0.5371, 0.0537], ["O", 0.1732, 0.9492, 0.1025], ["O", 0.3108, 0.4875, 0.9847], ["O", 0.4208, 0.8669, 0.6078], ["Mg", 0.4457, 0.6496, 0.923], ["Mg", 0.0863, 0.0195, 0.7445], ["O", 0.8476, 0.1387, 0.0905], ["Mg", 0.5601, 0.4532, 0.4188], ["O", 0.7079, 0.8913, 0.6516], ["N", 0.6271, 0.3088, 0.3218], ["Mg", 0.6978, 0.4781, 0.6608], ["Lu", 0.045, 0.3034, 0.2759], ["O", 0.7078, 0.1412, 0.627], ["Lu", 0.0455, 0.103, 0.4764], ["O", 0.508, 0.7728, 0.8123], ["Mg", 0.9216, 0.5399, 0.8138], ["O", 0.1806, 0.1976, 0.3666], ["O", 0.1291, 0.3625, 0.9066], ["O", 0.6389, 0.331, 0.8466], ["Mg", 0.3523, 0.8622, 0.0761], ["O", 0.9801, 0.9423, 0.2764], ["O", 0.0321, 0.5428, 0.6802], ["Mg", 0.3093, 0.9822, 0.5441], ["O", 0.3179, 0.1435, 0.0828], ["Mg", 0.1899, 0.267, 0.7724], ["N", 0.9052, 0.1843, 0.3672], ["O", 0.4414, 0.5365, 0.7864], ["Mg", 0.8856, 0.8624, 0.6092], ["Mg", 0.7242, 0.4603, 0.9472], ["O", 0.1834, 0.9674, 0.4302], ["O", 0.9147, 0.4148, 0.1992], ["O", 0.0969, 0.4488, 0.4368], ["O", 0.9219, 0.6504, 0.3389], ["O", 0.1904, 0.6855, 0.3811], ["Lu", 0.2432, 0.3177, 0.0545], ["Mg", 0.0038, 0.0348, 0.1327], ["O", 0.0823, 0.2043, 0.1191], ["Mg", 0.7076, 0.21, 0.9693], ["Mg", 0.347, 0.432, 0.264], ["Lu", 0.7079, 0.7199, 0.4329], ["Mg", 0.2593, 0.5985, 0.1073], ["Mg", 0.5475, 0.9119, 0.914], ["Lu", 0.3039, 0.8383, 0.7917], ["Lu", 0.4708, 0.4019, 0.921], ["Mg", 0.4777, 0.2161, 0.4179], ["O", 0.596, 0.0954, 0.0653], ["O", 0.6478, 0.6472, 0.599], ["Mg", 0.5822, 0.447, 0.1729], ["O", 0.8463, 0.8515, 0.4448], ["Lu", 0.2207, 0.3227, 0.5042], ["O", 0.185, 0.434, 0.2016], ["O", 0.366, 0.8845, 0.2516], ["Mg", 0.8222, 0.9942, 0.343], ["Lu", 0.2634, 0.0518, 0.2524], ["O", 0.2491, 0.4281, 0.6589], ["O", 0.8308, 0.1477, 0.852], ["O", 0.247, 0.005, 0.6991], ["O", 0.4433, 0.1215, 0.5701], ["Lu", 0.9003, 0.7805, 0.1941], ["Lu", 0.1114, 0.7862, 0.007], ["O", 0.5282, 0.8424, 0.0773], ["Lu", 0.6345, 0.6944, 0.1327], ["Lu", 0.9748, 0.2459, 0.9636], ["N", 0.0729, 0.2425, 0.6145], ["O", 0.0434, 0.6253, 0.9071], ["O", 0.0735, 0.6573, 0.1456], ["O", 0.8147, 0.636, 0.1026], ["Mg", 0.7195, 0.0225, 0.7683], ["O", 0.4404, 0.1102, 0.2914], ["Mg", 0.9037, 0.8756, 0.881], ["O", 0.5749, 0.5593, 0.0156], ["Mg", 0.8153, 0.5381, 0.2616], ["Lu", 0.5805, 0.9706, 0.5456], ["N", 0.6435, 0.586, 0.3014], ["Mg", 0.4136, 0.4704, 0.6314], ["Mg", 0.989, 0.4155, 0.5754], ["O", 0.7509, 0.5561, 0.8021], ["O", 0.5555, 0.0632, 0.8079], ["Lu", 0.1805, 0.6081, 0.5598], ["O", 0.5655, 0.3897, 0.5879], ["Lu", 0.2064, 0.5301, 0.8357], ["Lu", 0.5494, 0.9539, 0.2504], ["O", 0.8947, 0.4185, 0.941], ["Lu", 0.0587, 0.8203, 0.4058], ["N", 0.3834, 0.2478, 0.8344], ["Lu", 0.3821, 0.7203, 0.3608], ["O", 0.9334, 0.8961, 0.0436], ["O", 0.1005, 0.1325, 0.8702], ["O", 0.6626, 0.0555, 0.3918], ["O", 0.0536, 0.7734, 0.5778], ["Mg", 0.7595, 0.9837, 0.0588], ["O", 0.0872, 0.8722, 0.8378], ["O", 0.3672, 0.9758, 0.9171], ["Mg", 0.5364, 0.2191, 0.1831], ["O", 0.3877, 0.6113, 0.5247], ["O", 0.884, 0.7648, 0.7573], ["O", 0.2301, 0.6855, 0.7201], ["O", 0.8237, 0.3656, 0.5924], ["Mg", 0.7923, 0.2746, 0.199], ["O", 0.7282, 0.9023, 0.9025], ["O", 0.3858, 0.5975, 0.2274], ["Lu", 0.7405, 0.2309, 0.4532], ["O", 0.389, 0.3709, 0.4189], ["O", 0.6841, 0.3413, 0.0792], ["Lu", 0.885, 0.2016, 0.6829], ["O", 0.9498, 0.0234, 0.6368], ["Mg", 0.0827, 0.5691, 0.2998], ["O", 0.5563, 0.8302, 0.4026], ["Mg", 0.4759, 0.7029, 0.6423], ["O", 0.7329, 0.8769, 0.2055], ["Mg", 0.0515, 0.7247, 0.743], ["Mg", 0.4497, 0.125, 0.9665], ["O", 0.4358, 0.3533, 0.1296], ["N", 0.2894, 0.7314, 0.9738]]}, "run_times": ["r²SCAN and HSE06 on the channel's crystal in our DFT code (8 atoms): 44 s on 16 vCPUs (Intel Xeon).", "melt, quench and vibrations of the glass with PET-MAD, 6 runs (118 atoms): 1,874 to 3,359 s each on 4 vCPUs (AMD EPYC, Intel Xeon).", "r²SCAN relaxation of the glass in our DFT code, 6 runs (118 atoms): 185 to 870 s each on 16 vCPUs (AMD EPYC, Intel Xeon).", "levels of the glass in our DFT code, once with HSE06 and twice with dielectric-dependent PBE0, 6 runs (118 atoms): 615 to 1,138 s each on 16 vCPUs (AMD EPYC, Intel Xeon).", "melt and quench of the insulator on the channel with PET-MAD, 10 runs (247 atoms): 731 to 3,007 s each on 16 vCPUs (AMD EPYC, Intel Xeon).", "r²SCAN relaxation of the stack in our DFT code, 10 runs (247 atoms): 397 to 1,429 s each on 16 vCPUs (AMD EPYC, Intel Xeon)."]}